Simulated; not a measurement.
{"formula": "Fe6O5F7", "space_group": "P1", "property": "refractive index and optical absorption", "method": {"name": "r²SCAN+U by independent particles, moved to HSE06's gap, without excitons, local fields, phonons or spin–orbit coupling", "program": "dft", "known_error": "We have no test on magnets, and in our tests on 54 other crystals with direct gaps over 1.2 eV, it missed the refractive index measured below the gap by 3% on average."}, "notes": ["In a magnet one shift for all transitions is crude, and those within an ion's own shell, which colour many such crystals, are missing.", "The onsets share the error of HSE06's gap. In our tests on 44 magnetic insulators of 3d metals, HSE06 missed the measured gap, mostly an edge of absorption, by 0.7 eV on average, and was usually too wide.", "Coordinates of k are in the reciprocal axes of the conventional cell.", "The remaining notes are on the crystal's structure and ground state.", "In our tests on five chlorides and bromides, the gap in r²SCAN with a U was up to 1.5 eV too narrow. We have tested no fluoride, whose gap may be several eV too narrow.", "r²SCAN+U can choose the wrong magnetic order, or give one to a crystal that really has none."], "caution": "Some of these results are doubtful; see the notes after them.", "structure": {"cell": {"a": 4.692, "b": 5.606, "c": 7.664, "alpha": 85.51, "beta": 88.04, "gamma": 87.7}, "sites": [["Fe", "1a", 0, 0, 0], ["Fe", "1a", 0.0014, 0.3732, 0.6773], ["Fe", "1a", 0.4368, 0.5308, 0.9985], ["Fe", "1a", 0.4643, 0.8444, 0.6688], ["Fe", "1a", 0.5033, 0.1848, 0.3335], ["Fe", "1a", 0.9446, 0.7153, 0.3359], ["O", "1a", 0.1757, 0.0611, 0.7697], ["O", "1a", 0.1783, 0.7221, 0.1124], ["O", "1a", 0.2773, 0.5596, 0.7727], ["O", "1a", 0.7756, 0.6511, 0.5669], ["O", "1a", 0.7871, 0.9971, 0.2237], ["F", "1a", 0.1764, 0.3865, 0.431], ["F", "1a", 0.2736, 0.8816, 0.44], ["F", "1a", 0.273, 0.2294, 0.0945], ["F", "1a", 0.6781, 0.5029, 0.221], ["F", "1a", 0.6768, 0.8147, 0.9023], ["F", "1a", 0.6815, 0.1517, 0.5843], ["F", "1a", 0.7728, 0.3242, 0.9091]], "relaxed_in": "r²SCAN+U (U = 2.5 eV on Fe)", "starting_structure": "a calculated one from the Materials Project"}, "values": {"refractive_index_at_long_wavelengths": 2.02, "electronic_permittivity": 4.09, "refractive_index_at_589_nm": 2.06, "refractive_index_at_589_nm_by_polarisation": {"at 40° from a": 1.93, "at 37° from c": 1.98, "at 50° from a": 2.24}, "birefringence_at_long_wavelengths": 0.267, "birefringence_at_589_nm": 0.306, "abbe_number": null, "onset_of_direct_absorption_at_1_per_μm_eV": 1.8, "onset_above_band_gap_eV": 0.03, "onset_of_direct_absorption_at_10_per_μm_eV": 3.11, "direct_absorption_at_589_nm_per_μm": 0.3, "efficiency_of_an_ideal_solar_cell_0.5_μm_thick_by_direct_absorption_percent": 11.6}, "ground_state": {"method": "r²SCAN+U", "program": "dft", "energy_above_hull_meV_per_atom": 43, "magnetic_order": "ferrimagnetic"}, "notes_on_the_results": {"notes": ["Every transition is moved up by 0.52 eV, which makes the least direct gap 1.80 eV, as in HSE06. The band gap in HSE06 is 1.77 eV, and without phonons nothing is absorbed between the two.", "The transition across r²SCAN+U's least direct gap, at the zone-boundary point k = (0, 0, 0.5), is weak: its Kane energy 2|p|²/m is 0.05 eV, as a mean over polarisations. No transition at that point up to 3.0 eV higher has a mean Kane energy of 1 eV.", "Some polarisation reaches 1 per μm at 1.80 eV, but from 2.09 to 2.72 eV none does, and only at 2.93 eV do they all. The first polarisation lies at 39° from c and the last at 20° from a, 90° apart. In between, the strongest absorption falls back to 0.00 per μm, at 2.58 eV.", "Up to 9 eV, the mean ε₂, smoothed by 0.1 eV, has peaks of 3.8 at 3.7 eV and 2.9 at 6.6 eV.", "Light of 589 nm lies above the direct gap, so the index there is the real part of a complex one, which we haven't tested and which can change fast with the wavelength. The mean index rises by 0.2734 from 656 to 486 nm, for an Abbe number of 3.9, which doesn't count, since the crystal absorbs at or near those wavelengths.", "Sunlight (AM1.5G) offers 20.4 mA/cm² above the band gap of 1.77 eV, of which a film 500 nm thick on a mirror, with no reflection at its front, absorbs 8.7. With only the radiative loss of a perfect absorber with that gap, a film's efficiency would be 11.6%.", "A weaker band lies below the main absorption, and the onset at 1 per μm may be either's.", "The remaining notes are on the crystal's structure and ground state.", "Another structure of this formula, one from the Materials Project in space group C2, lies 10 meV per atom below the crystal."]}, "run_times": {"this_property": ["HSE06 single point with band energies (18 atoms, 40 k-points, bands at 6 k-points, spin-polarised): 2.5 min on 16 vCPUs (Intel Xeon).", "r²SCAN+U single point with independent-particle optics (18 atoms, 192 k-points, 48-point k-mesh for the optics, 166 bands, k·p interpolation between the k-points, spin-polarised): 52 s on 16 vCPUs (AMD EPYC).", "r²SCAN+U single point with independent-particle optics (18 atoms, 192 k-points, 1 k-point for the optics, 53 empty bands, spin-polarised): 3.9 min on 16 vCPUs (Intel Xeon).", "Together these used 1.9 vCPU-hours."]}}